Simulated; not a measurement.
{"material": "amorphous Ni₈₈P₁₂", "nominal_atomic_percent": {"Ni": 88, "P": 12}, "how_its_cells_were_made": "The learned potential PET-MAD-S 1.6 cooled 6 melts of about 100 atoms (starting temperature 1500 to 1700 K) at 17 to 19 K/ps, with its pressure corrected to DFT's, to 45% of their starting temperature, and then to 300 K in a few ps. VASP, in r²SCAN at one k-point, with collinear spin from a ferromagnetic start, then relaxed each glass's atoms and volume at 0 K. So fast a quench leaves more disorder than a real glass has, and the composition may really crystallise or unmix.", "cell": "Number 5 of 6. One cell's values scatter about the glass's.", "atoms_in_the_cell": {"Ni": 88, "P": 12}, "structure": {"method": "A learned potential's quench, relaxed in r²SCAN by VASP.", "cubic_cell_side_angstrom": 10.244, "positions_angstrom": {"Ni": [[7.16, 9.76, 4.71], [1.81, 1.34, 8.23], [5.79, 9.12, 6.77], [4.81, 6.5, 3.73], [6.02, 5.75, 8.95], [0.24, 0.26, 2.26], [1.97, 1.99, 2.36], [3.77, 3.04, 1.31], [4.43, 0.75, 5.48], [7.62, 9.84, 8.5], [3.03, 8.18, 2.91], [4.35, 7.11, 6.08], [2.67, 3.19, 9.35], [4.11, 4.52, 7.84], [6.55, 7.29, 5.16], [8.67, 9.0, 2.46], [8.84, 3.22, 0.12], [0.31, 7.38, 5.81], [1.4, 3.93, 0.94], [2.34, 5.92, 6.74], [10.01, 5.3, 10.08], [6.48, 3.85, 0.12], [8.38, 8.26, 6.66], [7.64, 5.95, 3.19], [8.61, 0.46, 6.52], [3.98, 6.95, 8.4], [3.19, 0.9, 0.14], [0.79, 9.86, 6.52], [3.83, 4.88, 5.32], [10.23, 5.93, 7.7], [4.04, 1.86, 7.6], [0.48, 1.9, 4.29], [2.11, 6.29, 4.34], [4.54, 9.29, 1.21], [8.29, 7.22, 8.97], [8.41, 2.38, 8.0], [5.95, 8.26, 9.26], [7.5, 3.22, 5.97], [1.05, 4.05, 3.41], [7.7, 5.65, 0.71], [8.02, 1.03, 2.66], [6.21, 3.39, 8.03], [8.38, 5.72, 5.74], [10.02, 6.03, 3.83], [2.49, 8.34, 5.4], [0.53, 7.35, 9.66], [3.2, 4.58, 3.01], [6.03, 5.29, 6.52], [0.83, 1.7, 0.21], [5.85, 1.89, 1.58], [5.26, 0.28, 8.94], [8.67, 7.79, 4.36], [6.28, 4.45, 4.32], [9.0, 3.8, 4.19], [9.82, 2.53, 2.17], [2.29, 3.42, 6.87], [9.85, 0.64, 8.67], [8.16, 4.76, 8.61], [0.14, 2.16, 6.57], [4.75, 8.91, 4.43], [4.12, 0.92, 3.02], [7.53, 3.53, 2.29], [4.06, 5.04, 10.23], [6.94, 9.91, 0.8], [2.9, 2.65, 4.54], [5.05, 3.05, 5.91], [4.84, 2.48, 9.65], [5.5, 6.88, 0.86], [0.68, 8.21, 3.57], [9.29, 9.18, 0.1], [9.5, 7.06, 1.55], [6.31, 1.82, 4.21], [6.45, 8.1, 2.78], [7.09, 1.63, 9.71], [9.66, 9.96, 4.53], [3.38, 9.71, 7.26], [0.67, 4.67, 5.62], [9.53, 4.76, 1.99], [2.07, 0.06, 4.19], [5.5, 4.79, 2.05], [6.36, 1.22, 6.99], [1.79, 7.9, 7.72], [1.59, 9.57, 9.46], [2.89, 7.39, 0.21], [1.13, 8.55, 1.34], [0.39, 3.45, 8.68], [1.98, 5.47, 9.07], [1.46, 6.13, 1.9]], "P": [[2.29, 1.23, 6.1], [9.91, 8.73, 8.16], [7.53, 7.82, 0.79], [6.61, 7.19, 7.41], [4.78, 3.12, 3.37], [8.54, 1.65, 4.72], [3.69, 6.32, 1.88], [9.31, 4.08, 6.89], [8.94, 1.03, 0.6], [6.03, 10.21, 2.84], [3.75, 9.02, 9.31], [2.47, 10.12, 1.94]]}}, "density": {"method": "The volume that VASP's r²SCAN gave after the learned potential's quench.", "known_error": "Against 31 measured amorphous metals it was 3% high on average, and its root-mean-square error in a change was 9%.", "g_per_cm3": 8.55}}